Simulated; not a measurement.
{"formula": "ZnIn2TeSe3", "space_group": "P1", "property": "Seebeck coefficient against doping and temperature", "of": {"carriers": "electrons"}, "method": {"name": "Boltzmann equation at a constant relaxation time, on r²SCAN's bands with spin–orbit coupling and without rVV10", "program": "The DFT code and BoltzTraP2 26.3.1", "known_error": "In our only tests with gaps over 1 eV in r²SCAN, on three oxides and TiCoSb, whose gaps reach 2.2 eV, it fell short of all 14 measured coefficients, typically by a third."}, "notes": ["BoltzTraP2 interpolated the bands from 407 k-points that symmetry leaves distinct, and misses further points near the edges by about 2 meV.", "Each mass is that of one parabolic band with as many electrons and the same conductivity or Seebeck coefficient.", "The values without an axis are for grains of all orientations side by side. In so low a symmetry the axes are the conductivity's principal ones, which are found anew at each doping and temperature.", "While one sign of carrier conducts, the coefficient depends on how the relaxation time changes with energy, and not on its length. The second set of values has scattering in proportion to the density of states, which in doped crystals missed measurements by more, nearly always falling short, and sometimes had the wrong sign.", "Doping only moves the Fermi level in the static crystal's bands, which is crude at 10²¹ per cm³. Phonon drag and polarons are left out, and whether the crystal can be so doped or so heated isn't calculated.", "The remaining notes are on the crystal's structure and ground state.", "The gap in r²SCAN+rVV10 is typically 20 to 30% too narrow, by our tests."], "caution": "Some of these results are doubtful; see the notes after them.", "structure": {"cell": {"a": 5.817, "b": 5.836, "c": 7.105, "alpha": 113.3, "beta": 113.18, "gamma": 90.82}, "sites": [["Zn", "1a", 0, 0, 0], ["In", "1a", 0.2588, 0.7745, 0.5139], ["In", "1a", 0.4881, 0.5154, 0.0026], ["Te", "1a", 0.8619, 0.3536, 0.2822], ["Se", "1a", 0.0892, 0.1414, 0.7466], ["Se", "1a", 0.385, 0.9214, 0.26], ["Se", "1a", 0.6464, 0.6243, 0.7455]], "relaxed_in": "r²SCAN+rVV10", "starting_structure": "a calculated one from the Open Quantum Materials Database"}, "values": {"net_doping_per_cm3": [1e+18, 1e+19, 1e+20, 1e+21], "seebeck_coefficient_microvolt_per_K": {"300 K": [-250, -92, -29, null], "600 K": [-342, -162, -63, null], "900 K": [-404, -218, -100, null]}, "seebeck_coefficient_with_scattering_by_density_of_states_microvolt_per_K": {"300 K": [-199, -53, 6, null], "600 K": [-282, -106, 4, null], "900 K": [-334, -147, -8, null]}, "seebeck_coefficient_by_axis_microvolt_per_K": {"best conducting": {"300 K": [-250, -92, -30, null], "600 K": [-342, -162, -66, null], "900 K": [-405, -219, -106, null]}, "second": {"300 K": [-250, -92, -28, null], "600 K": [-342, -161, -60, null], "900 K": [-403, -217, -96, null]}, "third": {"300 K": [-250, -92, -28, null], "600 K": [-341, -161, -62, null], "900 K": [-403, -216, -95, null]}}, "conductivity_over_relaxation_time_1e18_per_ohm_m_s": {"300 K": [0.18, 1.6, 11, null], "600 K": [0.16, 1.5, 10, null], "900 K": [0.15, 1.4, 9.9, null]}, "conductivity_over_relaxation_time_by_axis_1e18_per_ohm_m_s": {"best conducting": {"300 K": [0.22, 2.0, 13, null], "600 K": [0.19, 1.8, 13, null], "900 K": [0.17, 1.6, 12, null]}, "second": {"300 K": [0.18, 1.6, 11, null], "600 K": [0.16, 1.5, 10, null], "900 K": [0.14, 1.3, 9.5, null]}, "third": {"300 K": [0.15, 1.4, 8.8, null], "600 K": [0.14, 1.3, 8.6, null], "900 K": [0.12, 1.1, 8.1, null]}}, "undoped_seebeck_coefficient_microvolt_per_K": {"600 K": -532, "900 K": -384}, "undoped_seebeck_coefficient_with_scattering_by_density_of_states_microvolt_per_K": {"600 K": -962, "900 K": -656}, "undoped_seebeck_coefficient_by_axis_microvolt_per_K": {"best conducting": {"600 K": -224, "900 K": -198}, "second": {"600 K": -841, "900 K": -572}, "third": {"600 K": -786, "900 K": -510}}, "undoped_conductivity_over_relaxation_time_1e18_per_ohm_m_s": {"600 K": 3.1e-05, "900 K": 0.0028}, "undoped_conductivity_over_relaxation_time_by_axis_1e18_per_ohm_m_s": {"best conducting": {"600 K": 4.5e-05, "900 K": 0.0039}, "second": {"600 K": 2.6e-05, "900 K": 0.0024}, "third": {"600 K": 2.3e-05, "900 K": 0.0021}}, "undoped_carriers_of_each_sign_per_cm3": {"600 K": 150000000000000.0, "900 K": 1.5e+16}, "fermi_level_above_the_conduction_band_bottom_eV": {"300 K": [0.0, 0.1, 0.4, null], "600 K": [-0.07, 0.08, 0.38, null], "900 K": [-0.17, 0.03, 0.35, null]}, "conductivity_mass_in_electron_masses": {"300 K": [0.16, 0.17, 0.26, null], "600 K": [0.17, 0.18, 0.27, null], "900 K": [0.19, 0.2, 0.28, null]}, "seebeck_mass_in_electron_masses": {"300 K": [0.15, 0.15, 0.2, null], "600 K": [0.15, 0.16, 0.23, null], "900 K": [0.17, 0.17, 0.26, null]}, "highest_power_factor_over_relaxation_time_1e10_W_per_m_K2_s": {"300 K": 1.5, "600 K": 6.2, "900 K": 14}, "doping_at_that_power_factor_per_cm3": {"300 K": 2e+20, "600 K": 2e+20, "900 K": 2e+20}, "seebeck_coefficient_at_that_power_factor_microvolt_per_K": {"300 K": -30, "600 K": -60, "900 K": -88}, "with_a_coefficient_of_at_least_100_microvolt_per_K": {"highest_power_factor_over_relaxation_time_1e10_W_per_m_K2_s": {"300 K": 1.5, "600 K": 4.0, "900 K": 9.7}, "doping_at_that_power_factor_per_cm3": {"300 K": 5e+18, "600 K": 2e+19, "900 K": 1e+20}, "seebeck_coefficient_at_that_power_factor_microvolt_per_K": {"300 K": -136, "600 K": -134, "900 K": -101}}, "gap_of_these_bands_eV": 1.18}, "ground_state": {"method": "r²SCAN+rVV10", "program": "dft", "energy_above_hull_meV_per_atom": 9, "magnetic_order": "none"}, "notes_on_the_results": {"notes": ["The bands have a gap of 1.18 eV, against a gap of 1.28 eV without spin–orbit coupling.", "Within 0.3 eV of their bottom, the conduction bands have minima at Γ (one valley).", "The undoped values hang on the gap, and the coefficient above all on the assumption that electrons and holes have the same relaxation time. At 600 and 900 K they hold only for a perfect crystal, since a real one's defects can outnumber so few carriers. At 600 K the coefficient can be tens of μV/K off, since the sums count no state over 18 kT from the Fermi level. At 300 K the gap is too wide for the sums to give them.", "A null Seebeck coefficient at one doping is where the Fermi level would lie over 0.5 eV beyond the gap, which wasn't calculated.", "The highest power factor is sought among the dopings of 10¹⁷ to 10²¹ per cm³ that give the coefficient the carriers' own sign, and leave the Fermi level within 0.5 eV of the gap. At 300, 600 and 900 K it is still rising at one of those limits. At 300, 600 and 900 K its coefficient is under 100 μV/K in size, so the carriers' own conduction of heat would leave a poor thermoelectric."]}, "run_times": {"this_property": ["r²SCAN single point (7 atoms, 4×4×4 k-mesh): 17 s on 4 vCPUs (AMD EPYC).", "r²SCAN single point (7 atoms, 240 k-points): 18 s on 16 vCPUs (AMD EPYC).", "r²SCAN single point with band energies (7 atoms, 4×4×4 k-mesh, bands at 196 k-points): 18 s on 16 vCPUs (AMD EPYC).", "r²SCAN single point with band energies (7 atoms, 4×4×4 k-mesh, bands at 7 k-points): 17 s on 4 vCPUs (AMD EPYC).", "r²SCAN+SOC single point with band energies, 3 runs (7 atoms, 4×4×4 k-mesh): from 22 s (bands at 122 k-points) to 44 s (bands at 159 k-points) on 16 vCPUs (AMD EPYC), summing to 1.8 min.", "BoltzTraP2, band interpolation and Boltzmann transport (7 atoms, 10 bands, 407 irreducible k-points): 9 s on 4 vCPUs (AMD EPYC).", "BoltzTraP2, band interpolation and search for valleys (7 atoms, 10 bands, 407 irreducible k-points): 7 s on 4 vCPUs (AMD EPYC).", "Together these used 42 vCPU-minutes."]}}